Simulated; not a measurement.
{"formula": "RbPuO3Cl", "space_group": "P2_1/m", "property": "magnetic ground state among collinear orders", "method": {"name": "r²SCAN+U (U = 1 eV on Pu)", "program": "dft", "known_error": "Our tests don't give its error for the magnetic order of a compound of Np or Pu, and it can choose the wrong order, or give one to a crystal that really has none."}, "notes": ["The moments are spins alone, and a site's is that within a sphere whose radius is about 0.4 of its atom's shortest bond.", "A label such as O1 counts that element's sites, in the structure's order.", "The values with spin–orbit coupling rest on a further run, with no atom moved and the spins started along c. All the others leave it out. A small change in an actinide's spin doesn't show that the coupling matters little.", "The moments on plutonium are the spins alone, without the orbital moment, which opposes the spin and is usually as large or larger. The real moments on plutonium, and their order, may be quite different, or they may vanish.", "With spin–orbit coupling a gap in r²SCAN+U is usually too narrow, so it needn't be nearer the real one than the gap without."], "caution": "Some of these results are doubtful; see the notes after them.", "values": {"magnetic_order": "ferromagnetic", "kind_of_order_is_decided_in_this_method": false, "net_moment_μB_per_formula_unit": 2.0, "magnetisation_T": 0.18, "site_moments_μB": {"Pu": 1.69, "O1": -0.1, "O2": -0.04, "O3": -0.11}, "with_spin_orbit": {"sizes_of_spin_moments_μB": {"Pu": 1.53}, "net_spin_moment_μB_per_formula_unit": 1.85}, "without_it_on_the_same_k_points": {"sizes_of_spin_moments_μB": {"Pu": 1.69}, "net_spin_moment_μB_per_formula_unit": 2.0}, "list_of_orders": [{"order": "spins opposed in none of the Pu–Pu pairs at 3.64 Å, none at 4.15 Å, all at 6.65 Å, all at 7.22 Å and half at 7.25 Å", "energy_meV_per_magnetic_atom": -1.0}, {"order": "spins opposed in none of the Pu–Pu pairs at 3.64 Å, none at 4.15 Å, none at 6.65 Å, all at 7.22 Å and all at 7.25 Å", "energy_meV_per_magnetic_atom": -1.0}, {"order": "spins opposed in none of the Pu–Pu pairs at 3.64 Å, none at 4.15 Å, all at 6.65 Å, none at 7.22 Å and half at 7.25 Å", "energy_meV_per_magnetic_atom": -1.0}, {"order": "parallel spins", "energy_meV_per_magnetic_atom": 0}, {"order": "spins opposed in all of the Pu–Pu pairs at 3.64 Å, none at 4.15 Å, none at 6.65 Å, all at 7.22 Å and none at 7.25 Å", "energy_meV_per_magnetic_atom": 4.9}]}, "structure": {"cell": {"a": 7.255, "b": 4.153, "c": 8.629, "beta": 104.15}, "sites": [["Rb", "2e", 0.1432, 0.25, 0.2612], ["Pu", "2e", 0.3849, 0.25, 0.8304], ["Cl", "2e", 0.7686, 0.25, 0.4217], ["O", "2e", 0.1626, 0.25, 0.8855], ["O", "2e", 0.5529, 0.25, 0.0853], ["O", "2e", 0.6008, 0.25, 0.7688]], "relaxed_in": "r²SCAN+U (U = 1 eV on Pu)", "starting_structure": "a guess, made by putting other elements into another crystal's structure, and relaxing or resizing it with learned potentials"}, "ground_state": {"method": "r²SCAN+U", "program": "dft", "energy_above_hull_meV_per_atom": 84}, "notes_on_the_results": {"notes": ["By their coarse meshes of k-points, the list's energies can be several meV off.", "The magnetic order is undecided, since the lowest states are too close to rank with confidence. One of them has opposed spins and no net moment, and the values are for another.", "This is the lowest state found from 11 collinear starts. The list's distances and energies, per Pu, are from rougher runs with fewer k-points, on the structure relaxed from parallel spins. With the full k-points, and relaxed only where that promised a gain, the best other state lies within 0.1 meV per Pu of it. The list leaves out further states, from +4.4 up.", "The electrons with a U may settle in several states, and this is the lowest that a search found in this cell. The orbitals with a U have less symmetry than the starting structure, and the atoms were free to follow. A run that starts from free atoms' orbitals, with high parallel spins, ends instead in another insulating state. That lies 2 meV per atom above the lowest state that a search of the orbitals finds, with both on a starting guess that a learned potential had relaxed and DFT hadn't."]}}